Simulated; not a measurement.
{"material": "amorphous Ge₄₅Ga₁₆Se₃₉", "family": "infrared chalcogenide glasses", "design": {"base": "Ge", "second": "Se", "second_percent": 39, "third": "Ga", "third_percent": 16, "fourth": null, "fourth_percent": 0}, "nominal_atomic_percent": {"Ga": 16.0, "Ge": 45.0, "Se": 39.0}, "method": "One cell of this glass, which learned potentials quenched from the melt and DFT then relaxed. One cell's values scatter about the glass's. The melts were cooled under a load, which was chosen to bring six trial glasses near their measured densities. So fast a quench leaves more disorder than a real glass has, and the composition may really crystallise or unmix. The cells were relaxed in r²SCAN+rVV10 at one k-point, without spin, first by VASP and then more tightly by our DFT code, which moved this cell's atoms by up to 0.12 Å. The density, the neighbours, the spectrum and HSE06's levels are our DFT code's, of the cells as it left them. The moduli, the formation energy and any dielectric constant are VASP's, of the cells as VASP had left them. A cell counts as relaxed if no force is over 0.15 eV/Å. A learned potential proposes how the ions follow a strain or a field, and directions in which it slides are pinned. That can leave one cell's modulus a fifth too high. The moduli are Voigt's averages, an upper bound. Neighbours are counted within 0.4 Å of the sum of their covalent radii but not across four-membered rings, and their means are over the atoms. The mean bond length averages each kind of bond's median. The formation energy is from the elements' crystals and molecules, whose runs had their own cutoff and k-meshes, with no correction. The electrons' responses are plain r²SCAN's. The spectrum is our DFT code's, of independent electrons on a 2×2×2 mesh, with the empty bands raised by HSE06's shift. Tauc's line is fitted where α is 100,000 to 400,000 per cm. The index is at 1550 nm, from that spectrum alone. The index leaves out the defects' absorption, below the Tauc gap or under 0.25 eV in r²SCAN. From that cut up to the foot of the range of Tauc's fit, or to 0.2 eV above the cut if that is higher, ε₂ is capped by a curve of Tauc's form, (1 − cut/E)², which is scaled to meet the spectrum there, so that ε₂ falls to zero with no step. That shape is a choice. The cut, and the share of ε₂ that the cap keeps, are the whole glass's. A nearly gapless cell's index can be a fifth from the others'. In plain r²SCAN this cell's gap is 0.28 eV at Γ, but 0.08 eV on the spectrum's mesh, so a gap at Γ overstates its band gap.", "check_against_measurements": {"summary": "Against measurements on chalcogenide films and glasses, this method's mean error, and its root-mean-square error in a change, were: density 3% low and 4% (32 cases, and 1 with no value); Young's modulus 14% low and 20% (32 cases); index 7% high and 11% (18 cases); dielectric constant κ 4% high and 24% (8 cases, and 2 with no value); Tauc gap 22% low and 29% (27 cases). Over amorphous materials of all sorts, they were 1% high and 2% for 50 bond lengths, and 1% high and 13% for 53 coordination numbers. Between like materials the Tauc gap did no better than predicting no change. There were too few cases to judge dielectric constant κ. No formation energy or thermal conductivity was compared. The check didn't have the cap on the spectrum, or our DFT code's relaxation, spectra and levels, so the errors with those are untested.", "properties": {"density": {"bar": "met", "least_change_taken_as_resolved": "10%"}, "Young's modulus": {"bar": "missed, with an error in a change of 20%, against a bar of 13% and 44% for predicting no change", "least_change_taken_as_resolved": "22%"}, "refractive index": {"bar": "missed, with an error in a change of 11%, against a bar of 3.5% and 22% for predicting no change", "least_change_taken_as_resolved": "13%"}, "mean bond length": {"bar": "missed, with an error in a change of 2.7% among films, against a bar of 2% and 22% for predicting no change", "least_change_taken_as_resolved": "4%"}, "mean coordination number": {"bar": "missed, with an error in a change of 13% (15% among films), against a bar of 10% and 69% for predicting no change", "least_change_taken_as_resolved": "17%"}}, "failed": {"Tauc gap, between like materials": "an error in a change of 29%, against a bar of 9% and 24% for predicting no change"}}, "atoms_in_the_cell": {"Ga": 16, "Ge": 45, "Se": 39}, "density_g_per_cm3": 4.894, "youngs_modulus_gpa": null, "mean_coordination": 3.36, "mean_bond_length_angstrom": 2.452, "formation_energy_ev_per_atom": -0.177, "refractive_index": 3.452, "tauc_gap_ev": 1.008, "bulk_modulus_gpa": null, "shear_modulus_gpa": null, "hse06_gap_between_levels_at_gamma_ev": 0.441, "failures": ["It gave no response to a field. As VASP had left it, its gap in r²SCAN is under 0.25 eV, which is too narrow for a finite field."], "structure_from_the_learned_potential": {"cubic_cell_side_angstrom": 13.659, "positions_angstrom": {"Ga": [[0.698, 0.554, 13.136], [10.738, 12.227, 5.369], [7.547, 1.64, 13.405], [10.096, 12.496, 0.033], [11.234, 2.558, 0.874], [8.54, 7.044, 0.809], [7.287, 11.58, 11.291], [5.936, 1.552, 9.728], [12.564, 9.827, 6.748], [1.118, 3.429, 1.75], [9.099, 3.05, 4.12], [9.399, 1.928, 7.772], [5.055, 7.662, 4.64], [11.198, 5.565, 11.842], [9.029, 8.451, 4.696], [12.915, 8.196, 10.477]], "Ge": [[9.142, 8.617, 11.154], [3.745, 4.495, 6.731], [1.653, 6.873, 7.592], [13.186, 12.418, 12.043], [6.324, 11.184, 5.4], [7.571, 1.129, 3.956], [12.618, 10.483, 13.442], [4.226, 6.576, 10.216], [1.265, 9.554, 10.376], [12.895, 6.061, 7.282], [11.996, 6.525, 4.981], [3.084, 6.605, 5.645], [3.053, 12.598, 4.283], [4.882, 9.672, 8.561], [6.322, 1.036, 1.795], [2.595, 13.521, 0.925], [2.245, 1.671, 9.96], [0.884, 11.955, 10.043], [7.724, 4.906, 5.007], [6.863, 8.879, 5.701], [3.626, 1.332, 4.537], [2.885, 8.377, 9.091], [4.668, 9.691, 13.31], [12.449, 3.256, 7.711], [6.176, 3.843, 6.651], [5.8, 0.229, 7.691], [5.802, 1.599, 5.619], [4.983, 11.249, 3.386], [11.309, 8.805, 12.25], [2.354, 9.144, 12.525], [8.292, 12.719, 5.197], [10.94, 2.334, 5.749], [6.104, 12.301, 1.418], [1.452, 4.745, 12.278], [12.09, 4.146, 4.479], [2.283, 11.808, 6.473], [1.417, 9.56, 3.037], [0.471, 12.994, 7.811], [0.852, 3.864, 4.107], [0.909, 1.85, 7.797], [2.174, 2.752, 5.865], [8.092, 3.901, 12.662], [7.285, 5.61, 10.857], [4.725, 11.72, 7.215], [3.956, 1.552, 2.128]], "Se": [[7.295, 7.764, 12.446], [10.629, 4.209, 2.506], [8.21, 13.337, 7.598], [11.769, 8.116, 8.269], [2.952, 13.087, 10.387], [2.622, 4.954, 8.885], [0.035, 5.129, 0.535], [11.883, 11.99, 7.649], [8.731, 10.441, 9.738], [7.911, 11.2, 13.652], [0.644, 8.894, 0.603], [6.556, 8.107, 7.964], [4.35, 12.304, 13.423], [4.228, 2.727, 10.866], [11.138, 2.102, 9.371], [3.185, 6.849, 12.481], [1.352, 12.18, 2.633], [9.501, 0.863, 1.16], [11.49, 11.404, 1.612], [1.25, 9.644, 6.143], [1.52, 6.195, 3.9], [3.353, 3.46, 0.913], [5.895, 5.598, 3.65], [7.494, 0.372, 11.235], [13.28, 5.756, 10.655], [10.937, 12.892, 11.507], [7.611, 4.882, 1.103], [7.474, 3.311, 8.7], [11.943, 0.482, 4.564], [10.534, 3.325, 12.342], [10.98, 6.983, 0.147], [13.271, 1.437, 1.45], [5.128, 10.543, 10.862], [3.975, 9.138, 2.745], [11.199, 9.859, 4.731], [8.381, 8.776, 2.411], [9.495, 6.411, 5.922], [0.448, 2.229, 11.437], [9.589, 6.394, 10.093]]}}, "structure_relaxed_by_dft": {"cubic_cell_side_angstrom": 13.631, "positions_angstrom": {"Ga": [[0.69, 0.609, 13.084], [10.778, 12.179, 5.234], [7.531, 1.628, 13.33], [10.051, 12.489, 0.06], [11.294, 2.677, 0.781], [8.512, 7.037, 0.78], [7.25, 11.522, 11.265], [5.987, 1.544, 9.666], [12.583, 9.822, 6.755], [1.152, 3.437, 1.791], [9.016, 3.068, 3.924], [9.455, 1.845, 7.749], [5.007, 7.639, 4.647], [11.15, 5.625, 11.811], [9.047, 8.358, 4.679], [12.835, 8.276, 10.478]], "Ge": [[9.064, 8.59, 11.102], [3.795, 4.496, 6.768], [1.586, 6.841, 7.67], [13.162, 12.394, 12.028], [6.347, 11.126, 5.394], [7.553, 1.098, 3.904], [12.588, 10.493, 13.495], [4.206, 6.468, 10.316], [1.252, 9.565, 10.367], [12.801, 6.067, 7.358], [11.965, 6.528, 4.979], [3.056, 6.627, 5.747], [3.096, 12.551, 4.259], [4.853, 9.609, 8.573], [6.31, 1.014, 1.763], [2.595, 13.557, 0.852], [2.344, 1.667, 9.954], [0.869, 11.949, 10.005], [7.635, 4.858, 4.897], [6.867, 8.807, 5.686], [3.623, 1.311, 4.508], [2.881, 8.282, 9.159], [4.567, 9.718, 13.356], [12.372, 3.171, 7.702], [6.194, 3.789, 6.625], [5.808, 0.22, 7.631], [5.8, 1.573, 5.571], [4.997, 11.193, 3.377], [11.198, 8.922, 12.228], [2.266, 9.188, 12.592], [8.303, 12.656, 5.11], [10.673, 2.423, 5.605], [6.045, 12.271, 1.376], [1.458, 4.792, 12.342], [12.134, 4.117, 4.515], [2.316, 11.812, 6.474], [1.364, 9.595, 3.094], [0.479, 13.01, 7.788], [0.926, 3.866, 4.163], [0.932, 1.873, 7.845], [2.235, 2.737, 5.906], [8.053, 3.916, 12.59], [7.235, 5.594, 10.775], [4.769, 11.661, 7.205], [3.954, 1.567, 2.106]], "Se": [[7.218, 7.729, 12.398], [10.675, 4.259, 2.469], [8.219, 13.263, 7.522], [11.71, 8.163, 8.264], [2.953, 13.041, 10.433], [2.601, 4.893, 8.902], [13.593, 5.095, 0.607], [11.878, 12.009, 7.595], [8.628, 10.389, 9.65], [7.866, 11.16, 0.015], [0.557, 8.851, 0.684], [6.493, 7.999, 7.94], [4.332, 12.346, 13.326], [4.334, 2.686, 10.9], [11.26, 1.75, 9.299], [3.209, 6.928, 12.581], [1.394, 12.176, 2.591], [9.529, 0.95, 1.069], [11.456, 11.462, 1.672], [1.296, 9.639, 6.137], [1.615, 6.191, 3.903], [3.402, 3.538, 0.953], [5.735, 5.573, 3.622], [7.528, 0.328, 11.165], [13.286, 5.873, 10.747], [10.871, 12.64, 11.462], [7.639, 4.838, 1.092], [7.531, 3.303, 8.653], [11.867, 0.595, 4.558], [10.497, 3.363, 12.208], [10.933, 7.044, 0.136], [13.259, 1.447, 1.462], [5.097, 10.47, 10.865], [3.927, 9.095, 2.752], [11.266, 9.731, 4.696], [8.274, 8.722, 2.436], [9.463, 6.317, 5.889], [0.529, 2.306, 11.399], [9.577, 6.4, 10.039]]}}, "structure_as_vasp_had_left_it": {"cubic_cell_side_angstrom": 13.651, "positions_angstrom": {"Ga": [[0.713, 0.6, 13.093], [10.77, 12.213, 5.302], [7.55, 1.626, 13.368], [10.074, 12.504, 0.057], [11.316, 2.65, 0.799], [8.534, 7.045, 0.787], [7.307, 11.539, 11.262], [5.981, 1.533, 9.689], [12.557, 9.837, 6.783], [1.165, 3.435, 1.764], [9.068, 3.072, 3.975], [9.436, 1.855, 7.761], [5.022, 7.65, 4.641], [11.174, 5.614, 11.842], [9.049, 8.394, 4.682], [12.86, 8.264, 10.496]], "Ge": [[9.091, 8.591, 11.123], [3.784, 4.489, 6.773], [1.609, 6.864, 7.671], [13.184, 12.411, 12.047], [6.352, 11.148, 5.403], [7.578, 1.107, 3.933], [12.61, 10.508, 13.509], [4.218, 6.478, 10.324], [1.244, 9.58, 10.378], [12.849, 6.094, 7.323], [11.974, 6.557, 4.968], [3.072, 6.627, 5.741], [3.091, 12.547, 4.275], [4.863, 9.642, 8.581], [6.334, 1.009, 1.782], [2.622, 13.584, 0.847], [2.315, 1.673, 9.947], [0.835, 11.965, 10.005], [7.655, 4.866, 4.932], [6.871, 8.825, 5.69], [3.622, 1.295, 4.522], [2.892, 8.306, 9.175], [4.598, 9.77, 13.356], [12.375, 3.211, 7.736], [6.186, 3.797, 6.641], [5.801, 0.217, 7.65], [5.802, 1.576, 5.588], [4.998, 11.215, 3.378], [11.224, 8.916, 12.255], [2.29, 9.209, 12.598], [8.308, 12.679, 5.125], [10.78, 2.445, 5.666], [6.078, 12.275, 1.386], [1.47, 4.784, 12.339], [12.167, 4.154, 4.47], [2.273, 11.846, 6.491], [1.385, 9.612, 3.085], [0.391, 13.016, 7.786], [0.938, 3.868, 4.135], [0.884, 1.859, 7.83], [2.217, 2.729, 5.904], [8.076, 3.917, 12.629], [7.24, 5.593, 10.815], [4.763, 11.684, 7.198], [3.974, 1.565, 2.123]], "Se": [[7.238, 7.744, 12.424], [10.696, 4.27, 2.464], [8.216, 13.285, 7.545], [11.719, 8.134, 8.277], [2.926, 13.061, 10.426], [2.599, 4.903, 8.906], [13.623, 5.1, 0.589], [11.794, 12.0, 7.666], [8.673, 10.381, 9.648], [7.916, 11.168, 13.635], [0.574, 8.87, 0.676], [6.491, 8.012, 7.944], [4.369, 12.392, 13.333], [4.315, 2.681, 10.907], [11.229, 1.813, 9.333], [3.21, 6.935, 12.587], [1.411, 12.189, 2.57], [9.546, 0.938, 1.099], [11.486, 11.475, 1.672], [1.248, 9.66, 6.171], [1.625, 6.196, 3.897], [3.426, 3.533, 0.944], [5.768, 5.574, 3.629], [7.552, 0.335, 11.18], [13.299, 5.853, 10.742], [10.897, 12.723, 11.486], [7.674, 4.839, 1.12], [7.517, 3.313, 8.675], [11.9, 0.579, 4.588], [10.516, 3.352, 12.252], [10.961, 7.043, 0.147], [13.296, 1.435, 1.468], [5.128, 10.521, 10.867], [3.951, 9.103, 2.744], [11.259, 9.777, 4.712], [8.285, 8.742, 2.431], [9.487, 6.349, 5.889], [0.505, 2.306, 11.411], [9.588, 6.386, 10.07]]}}, "notes_on_the_results": {"why_null": "Values of youngs_modulus_gpa, bulk_modulus_gpa and shear_modulus_gpa that aren't known to be sound are left out."}, "run_times": ["melt and quench on a learned NEP in LAMMPS, and an anneal on PET-MAD-S 1.6, 6 runs (100 atoms): 1,184 to 1,480 s each on 4 vCPUs (AMD EPYC).", "r²SCAN+rVV10 relaxation in our DFT code, 6 runs (100 atoms): 72 to 147 s each on 8 vCPUs (AMD EPYC, Intel Xeon).", "r²SCAN optical spectrum and HSE06 levels in our DFT code, 6 runs (100 atoms): 101 to 328 s each on 16 vCPUs (AMD EPYC, Intel Xeon)."]}